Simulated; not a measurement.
{"series": "Scattering at the faces of Mo (bcc), with half of a further layer, on random sites, and then a thin quenched layer of MoO3", "what_changes": "the face", "about": "These values are gathered from the members' own records, and the series may have further members that aren't given here. A pair of members is compared in the methods that have both. The methods disagree on it if two put it in opposite orders, each by more than any stated margin, and it's otherwise too close to tell if one is within that margin. Signs are counted likewise. A percentage is null where the mean size is within the margin. Agreement between methods doesn't show that they're right.", "quantities": [{"quantity": "drift_lost", "methods_and_checks": ["Plane-wave PAW DFT in the DFT code gave the probabilities with which the face reflects each Bloch state at the Fermi level of a half-infinite crystal into each other one. Boltzmann's equation then gave what that costs a current along the face, with the crystal's own band velocities and one mean free path for all states. Nothing is fitted. Structures were relaxed in r²SCAN (with rVV10 under a sheet), in cells about 1 nm wide, but for steps and ordered layers. A learned potential first relaxed any defects and roughness, and annealed or melted any cover that was laid at random, which may have ordered. All methods share those structures. Faces and their endings were chosen by their geometry, and not by their energies. drift_lost is 0 for a face that keeps every electron's velocity along it, and 1 for a diffuse one, and it passes 1 where electrons are turned back. One minus it is the specularity that gives a thick film the same resistivity under Fuchs' boundary condition on this crystal's own Fermi surface. That isn't the one that the free-electron formula would fit, nor the share that keeps its wavevector. The added resistivity times the thickness is for one such face on a film that is much thicker than the mean free path, and doesn't depend on that path. Both are means over the current's directions in the face, unless one is named. A point defect's cross-section is the rise in drift_lost over the flat bare face's, times the area for each defect. The atoms are frozen. Left out are roughness on scales beyond the cell, any conduction by surface states or by a covering layer itself, collisions while an electron lingers at the face, and a thin film's own quantised bands. This method missed its lab check. The main method differed from 14 measured rises in resistivity of thin single-crystal films, of 6 elemental metals, by a factor of 1.8 on average (all too low), with a guessed roughness or cover and the other face diffuse. In the one magnet it was over fourfold too low. It differed from 12 measured effects of covering or roughening a face by a factor of 2.0 on average, and on differences between one metal's covers did hardly better than predicting none. Nearly all of those measurements are from one laboratory. No compound has a firm check. Earlier calculations of scattering at faces missed too. For adsorbates in eight small cells, a cutoff of 570 eV, a thicker slab and a denser self-consistent mesh each moved drift_lost by at most 1.5%, four times the summed k-points by at most 3% (but one bare face's by 7%), and a deeper and finer relaxation by at most 6%. Cells 1.5 times as wide moved it by at most 3% for four rough faces and by +13% for an oxidised one, and raised four lone adsorbates' cross-sections by 0 to 23%. A smearing of 0.2 eV can itself change a face's reflections. Quantum wave packets, in tight-binding models fitted to DFT, were run on wide unrelaxed films 4 to 10 nm thick, with a lifetime of 15 fs. Their rise over the bulk's resistivity was the following multiple of this model's for the same finite film: 1.07 to 1.4 for rough Cu(111) and Cu(100), 1.4 to 1.6 for rough Rh(111), 1.6 to 2.4 for rough Mo(100), 0.8 to 0.9 for flat Cu(111), 1.2 to 1.3 for flat Rh(111), and 1.6 to 1.9 for flat Mo(100). On flat Cu(100) they gave a rise of 2 to 4%, where this model gives under 0.5%."], "members": [{"member": "Mo(110)"}, {"member": "Mo(100)", "note": "A whole layer of the conductor is 1.58 Å thick. In this cell the flat bare face is reconstructed, with its outermost atoms 0.25 Å rms off the crystal's period. It may differ in another cell or when warm. Its own record has a further doubt.", "r²SCAN": 0.71, "PBEsol": 0.712, "LAK": 0.711}, {"member": "Mo(211)"}]}, {"quantity": "one face's added resistivity times the film's thickness, in µΩ cm nm", "methods_and_checks": ["Plane-wave PAW DFT in the DFT code gave the probabilities with which the face reflects each Bloch state at the Fermi level of a half-infinite crystal into each other one. Boltzmann's equation then gave what that costs a current along the face, with the crystal's own band velocities and one mean free path for all states. Nothing is fitted. Structures were relaxed in r²SCAN (with rVV10 under a sheet), in cells about 1 nm wide, but for steps and ordered layers. A learned potential first relaxed any defects and roughness, and annealed or melted any cover that was laid at random, which may have ordered. All methods share those structures. Faces and their endings were chosen by their geometry, and not by their energies. drift_lost is 0 for a face that keeps every electron's velocity along it, and 1 for a diffuse one, and it passes 1 where electrons are turned back. One minus it is the specularity that gives a thick film the same resistivity under Fuchs' boundary condition on this crystal's own Fermi surface. That isn't the one that the free-electron formula would fit, nor the share that keeps its wavevector. The added resistivity times the thickness is for one such face on a film that is much thicker than the mean free path, and doesn't depend on that path. Both are means over the current's directions in the face, unless one is named. A point defect's cross-section is the rise in drift_lost over the flat bare face's, times the area for each defect. The atoms are frozen. Left out are roughness on scales beyond the cell, any conduction by surface states or by a covering layer itself, collisions while an electron lingers at the face, and a thin film's own quantised bands. This method missed its lab check. The main method differed from 14 measured rises in resistivity of thin single-crystal films, of 6 elemental metals, by a factor of 1.8 on average (all too low), with a guessed roughness or cover and the other face diffuse. In the one magnet it was over fourfold too low. It differed from 12 measured effects of covering or roughening a face by a factor of 2.0 on average, and on differences between one metal's covers did hardly better than predicting none. Nearly all of those measurements are from one laboratory. No compound has a firm check. Earlier calculations of scattering at faces missed too. For adsorbates in eight small cells, a cutoff of 570 eV, a thicker slab and a denser self-consistent mesh each moved drift_lost by at most 1.5%, four times the summed k-points by at most 3% (but one bare face's by 7%), and a deeper and finer relaxation by at most 6%. Cells 1.5 times as wide moved it by at most 3% for four rough faces and by +13% for an oxidised one, and raised four lone adsorbates' cross-sections by 0 to 23%. A smearing of 0.2 eV can itself change a face's reflections. Quantum wave packets, in tight-binding models fitted to DFT, were run on wide unrelaxed films 4 to 10 nm thick, with a lifetime of 15 fs. Their rise over the bulk's resistivity was the following multiple of this model's for the same finite film: 1.07 to 1.4 for rough Cu(111) and Cu(100), 1.4 to 1.6 for rough Rh(111), 1.6 to 2.4 for rough Mo(100), 0.8 to 0.9 for flat Cu(111), 1.2 to 1.3 for flat Rh(111), and 1.6 to 1.9 for flat Mo(100). On flat Cu(100) they gave a rise of 2 to 4%, where this model gives under 0.5%."], "members": [{"member": "Mo(110)"}, {"member": "Mo(100)", "note": "A whole layer of the conductor is 1.58 Å thick. In this cell the flat bare face is reconstructed, with its outermost atoms 0.25 Å rms off the crystal's period. It may differ in another cell or when warm. Its own record has a further doubt.", "r²SCAN": 9.08, "PBEsol": 8.72, "LAK": 9.56}, {"member": "Mo(211)"}]}]}